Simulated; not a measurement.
{"formula": "RaZnAm2O5", "space_group": "I4/mcm", "property": "relaxed structure and formation energy", "method": {"name": "r²SCAN", "program": "dft", "known_error": "On compounds of Pa to Cm in our tests, with or without rVV10, it missed over 50 measured formation enthalpies by 0.07 to 0.08 eV per atom and 147 volumes by 2.2% on average."}, "notes": ["DFT took every step of the relaxation. No distortion of lower symmetry was looked for, except any that an order of spins or orbitals brings, so the crystal may be unstable against one.", "The values with spin–orbit coupling rest on a further run, with no atom moved and the spins started along c. All the others leave it out. With Pa to Cm we haven't tested the coupling's effect on the formation energy against measurement, and it can differ much between functionals and between programs.", "The hull is built from a list of measured and predicted phases of these elements, in the same method. Most of those were relaxed by a learned potential and then loosely by DFT, which in a few left the potential's cell as it was.", "In our tests the cohesive energies of Th to Cm missed by up to 1 eV per atom.", "The density takes Am's mass number as 243.", "A label such as O1 counts that element's sites, in the structure's order.", "Nearly all the compounds of Am and Ra from which the hull is built are copies of like elements' compounds, so a missing competing phase is likelier than usual.", "A partly filled 5f shell has several states in r²SCAN, and a calculation can end in one that is up to 0.1 eV per atom above the lowest, with another gap and another ranking of the magnetic orders. In our tests against measurement, r²SCAN bound trivalent americium too weakly, by about 0.8 eV for each Am atom, and tetravalent by 0.4. So it can make americium divalent where it really isn't.", "The moments on americium are the spins alone, without the orbital moment. In trivalent americium, the usual kind, the orbital moment cancels the spin, so americium may really have no moment.", "Radium and americium have no stable isotopes, so this crystal is radioactive.", "With spin–orbit coupling a gap in r²SCAN is usually too narrow, so it needn't be nearer the real one than the gap without.", "r²SCAN can choose the wrong magnetic order, or give one to a crystal that really has none."], "caution": "Some of these results are doubtful; see the notes after them.", "values": {"formation_energy_eV_per_atom": -2.711, "energy_above_hull_meV_per_atom": 45, "cohesive_energy_eV_per_atom": 5.12, "band_gap_eV": 0.13, "gap_is_direct": true, "least_direct_gap_eV": 0.13, "density_g_per_cm3": 10.65, "volume_Å3_per_atom": 14.86, "magnetic_order": "ferromagnetic", "kind_of_order_is_decided_in_this_method": false, "net_moment_μB_per_formula_unit": 12.0, "formation_energy_with_spin_orbit_eV_per_atom": -2.748, "band_gap_with_spin_orbit_eV": 0.0, "dimensions_of_bonding": 3, "is_polar": false, "nearest_neighbours_Å": {"Zn–O": 1.96, "Am–O": 2.3, "Ra–O": 2.93}, "neighbours": {"Ra": "10 O (2 at 2.93 and 8 at 2.95 Å)", "Zn": "4 O at 1.96 Å [ZnO₄, with angles of 89 and 120°]", "Am": "8 O (2 at 2.30, 2 at 2.49 and 4 at 2.66 Å)", "O1": "4 Am at 2.49 Å and 2 Ra at 2.93 Å", "O2": "1 Zn at 1.96 Å, 3 Am (1 at 2.30 and 2 at 2.66 Å) and 2 Ra at 2.95 Å"}, "shortest_distances_of_other_pairs_Å": {"Am–Am": 3.37, "Ra–Zn": 3.38, "Zn–Am": 3.38, "Ra–Am": 3.85}, "lowest_mixture_of_other_formulas": [{"formula": "RaAmO3", "space_group": "R-3c", "share_of_atoms": 0.536, "formation_energy_eV_per_atom": -3.024, "structure_is_by_analogy": true}, {"formula": "Am2O3", "space_group": "Ia-3", "share_of_atoms": 0.287, "formation_energy_eV_per_atom": -3.215}, {"formula": "ZnO", "space_group": "P6_3mc", "share_of_atoms": 0.123, "formation_energy_eV_per_atom": -1.636, "structure_is_from": "the Materials Project"}, {"formula": "RaZn13", "space_group": "Fm-3c", "share_of_atoms": 0.054, "formation_energy_eV_per_atom": -0.175, "structure_is_by_analogy": true}], "energy_above_that_mixture_meV_per_atom": 45}, "structure": {"cell": {"a": 6.754, "c": 11.73}, "sites": [["Ra", "4a", 0, 0, 0.25], ["Zn", "4b", 0, 0.5, 0.25], ["Am", "8h", 0.1765, 0.6765, 0], ["O", "4c", 0, 0, 0], ["O", "16l", 0.1443, 0.6443, 0.3693]], "relaxed_in": "r²SCAN", "before_relaxation": {"source": "a guess, made by putting other elements into another crystal's structure, with its cell estimated from like compounds, by learned potentials and a fit to DFT's volumes", "space_group": "I4/mcm", "cell": {"a": 6.824, "c": 11.479}, "sites": [["Ra", "4a", 0, 0, 0.25], ["Zn", "4b", 0, 0.5, 0.25], ["Am", "8h", 0.1741, 0.6741, 0], ["O", "4c", 0, 0, 0], ["O", "16l", 0.1446, 0.6446, 0.3696]]}}, "notes_on_the_results": {"notes": ["Through its 10 O, Ra shares faces with 8 Am, edges with 4 Ra and 4 Zn, and corners with 2 Ra and 8 Am. Through its 4 O, Zn shares edges with 4 Ra and 4 Am, and corners with 4 Am. Through its 8 O, Am shares faces with 4 Ra and 5 Am, edges with 2 Zn, and corners with 4 Ra, 2 Zn and 2 Am.", "The formation energy is relative to bcc Ra, hcp Zn, distorted double hcp Am (antiferromagnetic in r²SCAN, unlike the real metal) and O₂ molecules.", "Another structure of this formula, one built by analogy with a form of BaSm₂ZnO₅, in space group Pnma, lies 27 meV per atom below the crystal. That structure has a formation energy of −2.738 eV per atom and 15.2 Å³ per atom, and is listed with 36 atoms in its primitive cell. On its own mesh of k-points, that structure's gap is 0.4 eV in r²SCAN (a full calculation may find another magnetic order, and a gap that differs by about 1 eV).", "The relaxed crystal is itself among the listed phases, one built by analogy with a form of BaNd₂ZnO₅.", "The magnetic order is undecided, since an order that lay near or below parallel spins in rougher runs has no final run on this structure.", "The gap depends on the magnetic order: on the k-points of the final runs in r²SCAN, an order with opposed spins at +8.2 meV per Am has a gap about 0.3 eV wider than the given order's.", "A distortion to a lower symmetry shifts atoms by up to 0.06 Å, which is averaged out in the structure that is given. Before that averaging, Am has 8 O at 2.30 to 2.72 Å.", "The band gap is direct, at Γ. Both edges of the gap belong to the majority spin. r²SCAN puts the filled 5f levels of americium too high and the empty ones too low, so the real gap may be much wider than r²SCAN's, as it was by 1.5 to 2 eV in our tests of three dioxides.", "With spin–orbit coupling any gap is at most 0.01 eV."]}, "run_times": {"relaxation_and_ground_state": ["r²SCAN single point, 8 runs (18 atoms, spin-polarised): from 50 s to 3.6 min (both of those: 75 k-points, light settings) on 4 vCPUs (Intel Xeon), summing to 13 min.", "r²SCAN single point, 14 runs (spin-polarised): from 24 s (36 atoms, 36 k-points, light settings) to 6.3 min (72 atoms, 32 k-points, light settings) on 16 vCPUs, summing to 25 min.", "r²SCAN relaxation, 6 runs (spin-polarised): from 3.5 min (18 atoms, 144 k-points, 7 steps) to 64 min (36 atoms, 216 k-points, 8 steps) on 16 vCPUs, summing to 2.3 h.", "r²SCAN single point with band energies, 3 runs (18 atoms, spin-polarised): from 21 s (48 k-points, bands at 12 k-points) to 99 s (144 k-points, bands at 95 k-points) on 16 vCPUs, summing to 2.9 min.", "r²SCAN+SOC single point with band energies (18 atoms, 48 k-points, bands at 12 k-points): 5.8 min on 16 vCPUs (AMD EPYC).", "Together these used 46 vCPU-hours."]}}